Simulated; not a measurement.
{"formula": "Hf2GaAl", "space_group": "Amm2", "property": "orbital make-up of the electronic states", "method": {"name": "r²SCAN, with Löwdin's projections of the states", "program": "our DFT code", "known_error": "In our tests on 61 crystals, our DFT code and VASP agreed within 0.05 eV on a centre and 1 point on a share nine times in ten, but another choice of orbitals often changes a share by 10 to 60% of itself, and typically moves a centre by 0.1 eV, or by 0.3 for an early metal's d and 0.7 for a metal's p."}, "notes": ["Our DFT code projects the states on free atoms' orbitals, made orthogonal by Löwdin's method, and our own script averages over energy, so counts and shares are approximate.", "A shell's centre is the mean energy of the middle 80% of its filled states, over all its element's atoms, and its marks are the means around their 10% and 90% points. Its count includes its share of the bonds, so a formally empty shell has one too.", "Energies are from the Fermi level, and states are counted down to −17 eV. A shell may have gaps between its marks, so its centre is a mean and needn't be a level. Weight in a distant band can pull a mark far out, and the centre too.", "Densities of states are of both spins, and are converged to about 5%, except beside narrow peaks and in dips. Those at the Fermi level are averaged over about 0.1 eV, so beside a steep edge they take in its tail.", "The rest of the states lies in shells that aren't named, such as most elements' outer s, or in no orbital, as between the atoms. Most metals' empty p shells aren't projected on, so their neighbours' counts and shares take in part of that weight.", "These states are calculated without spin–orbit coupling, which would split Hf 5d."], "structure": {"cell": {"a": 4.143, "b": 3.343, "c": 10.676}, "sites": [["Hf", "2a", 0, 0, 0], ["Hf", "2b", 0.5, 0, 0.3218], ["Ga", "2a", 0, 0, 0.7335], ["Al", "2b", 0.5, 0, 0.5894]], "relaxed_in": "r²SCAN", "starting_structure": "a calculated one from the Alexandria database"}, "values": {"filled_shells": {"Hf 5d": {"electrons_per_atom": 3.1, "centre_eV": -1.79, "lower_mark_eV": -5.3, "upper_mark_eV": -0.3}, "Ga 4s": {"electrons_per_atom": 1.0, "centre_eV": -7.1, "lower_mark_eV": -9.2, "upper_mark_eV": -3.5}, "Ga 4p": {"electrons_per_atom": 2.4, "centre_eV": -3.01, "lower_mark_eV": -6.6, "upper_mark_eV": -0.9}, "Al 3p": {"electrons_per_atom": 2.2, "centre_eV": -3.0, "lower_mark_eV": -7.3, "upper_mark_eV": -0.8}}, "states_at_the_fermi_level_per_eV_per_atom": 0.51, "mean_states_per_eV_per_atom_in_ranges_from_the_fermi_level": {"−1.5 to 0 eV": 0.73, "−0.3 to 0 eV": 0.59, "0 to 0.3 eV": 0.46, "0 to 1.5 eV": 0.41}, "shares_at_the_fermi_level_percent": {"Hf 5d": 78, "Ga 4p": 8, "Al 3p": 8, "Ga 4s": 1, "the rest": 5}, "states_at_the_fermi_level_per_eV_per_atom_of_its_element": {"Hf 5d": 0.8, "Ga 4s": 0.016, "Ga 4p": 0.17, "Al 3p": 0.16}}, "ground_state": {"method": "r²SCAN", "program": "our DFT code", "energy_above_hull_meV_per_atom": 34, "magnetic_order": "none"}, "notes_on_the_results": {"notes": ["Within 1.5 eV of the Fermi level the density of states, per eV and atom and averaged over about 0.1 eV, is highest (1.16) at −0.60 eV. It stays above half of that from −1.13 to −0.12 eV. Within 1.5 eV of the Fermi level it is lowest (0.35) at +0.50 eV."]}, "run_times": {"this_property": ["Our DFT code, r²SCAN single point with density of states (4 atoms, 1,089 k-points, 7,056-point k-mesh for the density of states): 28 s on 16 vCPUs (AMD EPYC)."]}}